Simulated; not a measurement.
{"formula": "Sr2OsN4", "space_group": "P2_1/m", "property": "electric field gradients and quadrupole couplings", "method": {"name": "r²SCAN", "program": "dft", "known_error": "These runs use's own PAW data, which differ from the ground state's."}, "notes": ["The gradients are for atoms at rest. Vzz is the tensor's principal value of largest size. A coupling is the size of eQVzz/h, for the isotope's tabulated quadrupole moment Q (Stone, IAEA, INDC(NDS)-0833, 2021). A site's number counts its element's sites in the structure's order.", "Spin–orbit coupling is left out, which can move the gradients at and beside Os. In our tests it moved some heavy elements' by next to nothing, and Bi's in Bi₂Se₃ by over half.", "We haven't compared a gradient at Os with measurement, so the known error doesn't cover it.", "The remaining notes are on the crystal's structure and ground state.", "The gap in r²SCAN is typically 20 to 30% too narrow, by our tests."], "caution": "Some of these results are doubtful; see the notes after them.", "structure": {"cell": {"a": 5.971, "b": 5.899, "c": 7.244, "beta": 108.7}, "sites": [["Sr", "2e", 0.2013, 0.25, 0.0312], ["Sr", "2e", 0.2917, 0.25, 0.5673], ["Os", "2e", 0.7636, 0.25, 0.2058], ["N", "2e", 0.562, 0.25, 0.3423], ["N", "2e", 0.6033, 0.25, 0.9525], ["N", "4f", 0.0453, 0.51, 0.7367]], "relaxed_in": "r²SCAN", "starting_structure": "a calculated one from the Alexandria database"}, "values": {"sites": {"Sr1": {"Vzz_1e21_V_per_m2": -8.84, "asymmetry": 0.53, "isotope": "87Sr", "quadrupole_coupling_size_MHz": 65.2, "highest_NQR_line_MHz": 10.6}, "Sr2": {"Vzz_1e21_V_per_m2": -5.94, "asymmetry": 0.06, "isotope": "87Sr", "quadrupole_coupling_size_MHz": 43.8, "highest_NQR_line_MHz": 7.3}, "Os": {"Vzz_1e21_V_per_m2": 6.75, "asymmetry": 0.88, "Vzz_axis": "along b", "isotope": "189Os", "quadrupole_coupling_size_MHz": 140, "highest_NQR_line_MHz": 78.8}, "N1": {"Vzz_1e21_V_per_m2": 0.6, "asymmetry": 0.96, "isotope": "14N", "quadrupole_coupling_size_MHz": 0.295, "highest_NQR_line_MHz": 0.292}, "N2": {"Vzz_1e21_V_per_m2": -0.41, "asymmetry": 0.05, "isotope": "14N", "quadrupole_coupling_size_MHz": 0.202, "highest_NQR_line_MHz": 0.154}, "N3": {"Vzz_1e21_V_per_m2": -1.03, "asymmetry": 0.7, "isotope": "14N", "quadrupole_coupling_size_MHz": 0.508, "highest_NQR_line_MHz": 0.47}}}, "ground_state": {"method": "r²SCAN", "program": "dft", "energy_above_hull_meV_per_atom": 0, "magnetic_order": "none"}, "notes_on_the_results": {"notes": ["By Löwdin's projections in the DFT code, Os's d orbitals hold 5.91 electrons, and dxy + dx²−y² − (dxz + dyz)/2 − dz² is 0.00, with z along the axis of Vzz. These counts move charge from anions to cations, so they compare only between sites with like neighbours, and to about 0.03 electron. A positive imbalance makes Vzz more positive, but uneven p orbitals, which aren't counted, often outweigh it.", "Where the asymmetry is near 1, Vzz's sign and axis say little."]}, "run_times": {"this_property": ["r²SCAN single point with electric field gradients (14 atoms, 160 k-points): 67 s on 4 vCPUs (Intel Xeon).", "r²SCAN single point (14 atoms, 160 k-points): 36 s on 4 vCPUs (Intel Xeon).", "Together these used 6.9 vCPU-minutes."]}}